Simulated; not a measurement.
{"property": "hyperfine couplings of a paramagnetic defect, as ESR and ENDOR would see them", "host": "hexagonal La₂O₃", "formula": "La2O3", "defect": "Si on a site of La next to an interstitial H", "symbol": "Si_La–H_i", "charge": 1, "spin_S": "1/2", "method": "Every coupling is calculated by DFT, and not measured, in the plane-wave PAW program VASP 6.6.1 (a patched build), with the tensors as in Szász, Hornos, Marsman and Gali (Phys. Rev. B 88, 075202). Each is under its method's name: the screened hybrid HSE06; DD-PBE0, an unscreened hybrid with a share of 1/ε∞ = 0.225 of exact exchange (with ε∞ from r²SCAN in our DFT code); the meta-GGA r²SCAN; or the GGA PBEsol. With less exact exchange a trapped carrier tends to spread further. The cell has 120 sites, on r²SCAN's lattice from our DFT code, with the Γ point alone, a cutoff of 400 eV and the PAW files H, La_GW, O and Si_GW. The starting structure and the spin came from an earlier search over sites, shapes and spins, in r²SCAN and HSE06 in our DFT code. HSE06 relaxed it at that spin, aiming at forces under 0.05 eV/Å. Each method was then made self-consistent at that one structure and spin, from HSE06's orbitals. The contact term includes VASP's perturbative term for the core's polarisation at O, which VASP finds with a GGA's potential in every method. It leaves out the frozen core's polarisation at La and Si. No quadrupole coupling is given for La, as the field gradient there depends too much on the PAW file or on spin–orbit coupling. The calculation is scalar-relativistic, with no spin–orbit coupling, and so has no g shift and no orbital term. It has no vibrations either. Nuclear spins, moments and abundances are from EasySpin's table, after Stone (IAEA INDC(NDS)-0658 and 0650).", "lab_check": "Couplings of a host's own d metal, or of a guest like it, with spin in its d shell are hardly checked, and may be as poor as those of other transition metals. For transition-metal guests' own nuclei, the method missed its check against 28 measured couplings: HSE06's median error in a coupling's size was 39%, with 8 within 30%. DD-PBE0's was 39%, r²SCAN's 51% and PBEsol's 48%. Even the 16 d³ and d⁵ ions of V to Fe, which have little orbital moment, were all too small in size in HSE06, by 30 to 57%. The 5 d⁷ and d⁸ ions of Co, Ni and Cu, whose orbital term is left out, were all too large, by 15 to 216%. For nuclei other than transition-metal guests' own, the method passed its check against 73 measured couplings of 45 centres: HSE06's median error in a coupling's size was 7%, with 65 within 30%. DD-PBE0's was 7%, r²SCAN's 10% and PBEsol's 19%. HSE06's median error in 16 measured quadrupole couplings' sizes was 8%, and 58 of 71 centres had the point group of their source's model. Signs weren't checked, and many of the measured values were read from abstracts or from others' tables. Another 8 measured centres have no finished calculation.", "known_error": "In tests in HSE06 on a few centres, the largest coupling of the atom with the most spin changed by up to 7% in a cell twice as large (5 centres, in SiC, AlN, Si₃N₄ and HfO₂), by up to 3% with a higher cutoff and finer grids (9 centres), and by under 1% when relaxed further (10). In the first two of those tests, weaker couplings changed by up to 11% and 6%. All of those were at the Γ point. For five more centres in smaller cells of InGaZnO₄, In₂O₃ and ZnO, three of them at a mean-value point, the higher cutoff and finer grids changed none by over 4%. In narrower gaps the spin reaches further, and the errors are larger: for Se⁺ in Si, in PBEsol, 512 sites on a mesh changed the nearest Si's coupling by about 20%, and a weaker one by over a factor of two. Each PAW file was tested on a few small radicals or free ions, against all-electron X2C in PySCF in the same functional, with the coupling's operator by our own code. Each isotope below has VASP's error in a for the worst test with s-like spin, and for the worst with pure p or d spin, whose a comes from polarisation alone, where there was such a test. Those errors are percentages of the all-electron HSE06 value, and a positive one lies on the side away from zero. With p or d spin, much of r²SCAN's and PBEsol's difference from HSE06 in a is this error in the core's treatment, so b and the atoms' spins compare the functionals more fairly. The field gradients weren't tested in that way. Quadrupole couplings of B, Zn, Ga, Ge and In may be somewhat off. Searching 61 defects again, with three times the random moves, found a lower state at 7 of their 183 stable charges (4%).", "definitions": "Couplings are for H = S·A·I, with the state's whole spin S, and include the sign of the isotope's magnetic moment. The isotropic part a is the contact term. The axial part b is half of the dipolar principal value of largest size, so an axial tensor has a + 2b along its axis and a − b across it. At g = 2, 28.0 MHz splits a line by 1 mT. Vzz is the electric field gradient's principal value of largest size, and η is |Vxx − Vyy|/|Vzz|. In the methods other than HSE06, b and Vzz are from the principal values whose axes lie nearest to HSE06's. An atom's spin is the net spin, in electrons, of all the space that is nearer to it than to any other atom, so a vacancy's is shared among its neighbours. The parts by angular momentum are those within its PAW sphere, which misses much of a diffuse orbital and can take in some of a neighbour's. Places are in Å from the defect's middle. They and the axes are in the Cartesian frame of the primitive cell below. A small v is a vacancy.", "notes": ["In the search this charge was never the lowest, at any Fermi level in the gap, so it would be seen only out of equilibrium, as after light or irradiation.", "In HSE06 24% of the net spin lies on the half of the cell's atoms that are furthest from the defect and from its main spins, so its couplings probably depend on the cell's size.", "Spin lies in the d shell of La. Except in high-spin d⁵ and octahedral d³, the missing orbital term can change its couplings by up to a factor of three, or even their sign."], "structure_in_HSE06": {"in_words": "One Si lies 0.94 Å from a 7-fold site of La, with 4 O at 1.64 to 1.67 Å. One H lies between the sites, with 1 O at 0.97 Å. Those two atoms are 2.51 Å apart.", "atoms_as_element_x_y_z_spin": ["Si 0.73 0.46 -0.92 0.00", "H -0.73 -0.46 0.92 0.00", "O -1.36 -0.76 1.59 0.00", "O 2.13 1.25 -0.60 0.00", "O -0.68 1.23 -0.56 0.00", "O 0.68 -1.14 -0.49 0.04", "O 0.72 0.39 -2.59 0.00", "La -1.21 -3.02 -0.06 0.15", "La -3.24 0.44 0.01 0.00", "La 0.81 -1.85 3.03 0.00", "La -1.21 1.63 3.07 0.00", "O 0.72 0.43 3.68 0.00", "O -3.21 -1.82 -0.66 0.00", "La 2.75 1.56 -3.25 0.00", "La -1.30 1.58 -3.26 0.00", "La 0.71 -1.99 -3.16 0.12", "La -3.25 -1.86 3.05 0.00", "O 0.69 3.08 1.64 0.00", "O 2.98 -0.90 1.68 0.00", "O -1.23 -2.93 3.69 0.00", "O 0.70 -3.92 1.48 0.03", "O -2.99 2.57 1.40 0.00", "O -3.16 0.43 3.71 0.00"]}, "spin_on_all_atoms_by_element": {"HSE06": {"H": 0.0, "La": 0.55, "O": 0.44, "Si": 0.0}, "DD-PBE0": {"H": 0.0, "La": 0.55, "O": 0.44, "Si": 0.0}, "r²SCAN": {"H": 0.0, "La": 0.57, "O": 0.42, "Si": 0.0}, "PBEsol": {"H": 0.0, "La": 0.58, "O": 0.41, "Si": 0.0}}, "isotopes": {"²⁹Si": {"I": "1/2", "γ/2π_MHz/T": -8.465, "natural_abundance_percent": 4.6832, "tests_on_radicals": {"with s-like spin": {"all_electron_a_in_HSE06_MHz": -416, "VASP's_error_percent": {"HSE06": 1, "r²SCAN": -5, "PBEsol": 2}}, "with pure p spin": {"all_electron_a_in_HSE06_MHz": -145, "VASP's_error_percent": {"HSE06": 3, "r²SCAN": -15, "PBEsol": 8}}, "VASP's_error_in_b_in_HSE06_percent": -1}}, "¹H": {"I": "1/2", "γ/2π_MHz/T": 42.577, "natural_abundance_percent": 99.9885, "tests_on_radicals": {"with s-like spin": {"all_electron_a_in_HSE06_MHz": 1440, "VASP's_error_percent": {"HSE06": 0, "r²SCAN": 1, "PBEsol": 0}}}}, "¹³⁹La": {"I": "7/2", "γ/2π_MHz/T": 6.061, "Q_barn": 0.2, "natural_abundance_percent": 99.91, "tests_on_radicals": {"with pure d spin": "none", "with s-like spin": {"all_electron_a_in_HSE06_MHz": 2920, "VASP's_error_percent": {"HSE06": -8, "r²SCAN": -11, "PBEsol": -17}}, "VASP's_error_in_b_in_HSE06_percent": -2}}, "¹⁷O": {"I": "5/2", "γ/2π_MHz/T": -5.774, "Q_barn": -0.0256, "natural_abundance_percent": 0.038, "tests_on_radicals": {"with s-like spin": {"all_electron_a_in_HSE06_MHz": -275, "VASP's_error_percent": {"HSE06": 3, "r²SCAN": 15, "PBEsol": 6}}, "with pure p spin": {"all_electron_a_in_HSE06_MHz": -58.8, "VASP's_error_percent": {"HSE06": 5, "r²SCAN": 69, "PBEsol": 19}}, "VASP's_error_in_b_in_HSE06_percent": 2}}}, "about_the_shells": "No symmetry was imposed on the runs. The approximate point group has those of the crystal's operations that keep the nearby atoms within 0.07 Å (0.2 Å in a flexible network, if its bonds match), and the main spins and their couplings within 15%, in HSE06 or on a mesh if one was run. Spins and tensors are averaged over it, since the supercell and its k-point often have less symmetry than the defect. Where they split like nuclei by more than that, the group found is too low. A shell is the nuclei of one element that lie about as far from the defect's middle and whose principal values match within about 5% of the largest, by symmetry or by chance. Its values are their mean, and its place, neighbours and axis are those of one of them. Only the defect's own atoms, those with the most spin and the most strongly coupled are given, and none that lies nearly as close to the defect's image in the next cell. The values are for one frozen structure, whose spin can be gathered on fewer atoms than ESR finds. A real centre that hops or tunnels between like distortions shows their average, and one on another of the host's sites may differ.", "approximate_point_group": "C1", "shells": [{"nucleus": "²⁹Si", "count": 1, "role": "the defect's own", "place_Å": "0.73 0.46 -0.92", "from_the_nearest_atom_with_the_most_spin_Å": 4.07, "neighbours": "4 O at 1.64 to 1.67 Å", "spin_on_each_atom": {"HSE06": 0.003, "DD-PBE0": 0.003, "r²SCAN": 0.003, "PBEsol": 0.003}, "spin_in_its_sphere_in_HSE06": {"s": 0.001, "p": 0.001, "d": 0.001}, "isotropic_a_MHz": {"HSE06": -13.4, "DD-PBE0": -13.4, "r²SCAN": -12.3, "PBEsol": -13.5}, "axial_b_MHz": {"HSE06": -0.28, "DD-PBE0": -0.28, "r²SCAN": -0.29, "PBEsol": -0.17}, "principal_values_in_HSE06_MHz": [-14.0, -13.2, -13.0], "axis_of_b_in_HSE06": "0.07 0.85 -0.52"}, {"nucleus": "¹H", "count": 1, "role": "the defect's own", "place_Å": "-0.73 -0.46 0.92", "from_the_nearest_atom_with_the_most_spin_Å": 2.79, "neighbours": "1 O at 0.97 Å and 2 La at 2.79 to 2.82 Å", "spin_on_each_atom": {"HSE06": 0.002, "DD-PBE0": 0.002, "r²SCAN": 0.002, "PBEsol": 0.002}, "isotropic_a_MHz": {"HSE06": 0.2, "DD-PBE0": 0.2, "r²SCAN": 0.18, "PBEsol": 0.17}, "axial_b_MHz": {"HSE06": 0.83, "DD-PBE0": 0.83, "r²SCAN": 0.81, "PBEsol": 0.77}, "principal_values_in_HSE06_MHz": [1.87, -0.81, -0.46], "axis_of_b_in_HSE06": "-0.24 0.83 0.51"}, {"nucleus": "¹³⁹La", "count": 1, "place_Å": "0.71 -1.99 -3.16", "from_the_nearest_atom_with_the_most_spin_Å": 3.79, "neighbours": "7 O at 2.32 to 2.86 Å", "spin_on_each_atom": {"HSE06": 0.123, "DD-PBE0": 0.122, "r²SCAN": 0.119, "PBEsol": 0.114}, "spin_in_its_sphere_in_HSE06": {"s": 0.002, "p": 0.004, "d": 0.052, "f": 0.009}, "isotropic_a_MHz": {"HSE06": 84.6, "DD-PBE0": 83.9, "r²SCAN": 80.2, "PBEsol": 85.1}, "axial_b_MHz": {"HSE06": 4.59, "DD-PBE0": 4.93, "r²SCAN": 4.36, "PBEsol": 5.55}, "principal_values_in_HSE06_MHz": [93.8, 83.4, 76.7], "axis_of_b_in_HSE06": "-0.01 0.78 -0.63"}, {"nucleus": "¹³⁹La", "count": 1, "role": "the one with the most spin in HSE06", "place_Å": "-1.21 -3.02 -0.06", "neighbours": "7 O at 2.33 to 2.80 Å and 1 H at 2.79 Å", "spin_on_each_atom": {"HSE06": 0.146, "DD-PBE0": 0.146, "r²SCAN": 0.148, "PBEsol": 0.137}, "spin_in_its_sphere_in_HSE06": {"s": 0.002, "p": 0.007, "d": 0.053, "f": 0.012}, "isotropic_a_MHz": {"HSE06": 62.6, "DD-PBE0": 61.5, "r²SCAN": 71.7, "PBEsol": 62.6}, "axial_b_MHz": {"HSE06": 12.5, "DD-PBE0": 12.8, "r²SCAN": 11.7, "PBEsol": 11.9}, "principal_values_in_HSE06_MHz": [87.6, 51.0, 49.2], "axis_of_b_in_HSE06": "0.88 -0.23 -0.42"}, {"nucleus": "¹³⁹La", "count": 1, "place_Å": "2.62 -2.90 -0.01", "from_the_nearest_atom_with_the_most_spin_Å": 3.84, "neighbours": "7 O at 2.40 to 2.85 Å", "spin_on_each_atom": {"HSE06": 0.13, "DD-PBE0": 0.129, "r²SCAN": 0.131, "PBEsol": 0.122}, "spin_in_its_sphere_in_HSE06": {"s": 0.002, "p": 0.006, "d": 0.048, "f": 0.011}, "isotropic_a_MHz": {"HSE06": 38.4, "DD-PBE0": 37.6, "r²SCAN": 43.7, "PBEsol": 39.3}, "axial_b_MHz": {"HSE06": 10.9, "DD-PBE0": 11.2, "r²SCAN": 10.4, "PBEsol": 10.7}, "principal_values_in_HSE06_MHz": [60.3, 28.3, 26.6], "axis_of_b_in_HSE06": "0.84 0.29 0.45"}, {"nucleus": "¹³⁹La", "count": 1, "place_Å": "4.69 -1.80 -3.08", "from_the_nearest_atom_with_the_most_spin_Å": 6.74, "neighbours": "7 O at 2.34 to 2.75 Å", "spin_on_each_atom": {"HSE06": 0.005, "DD-PBE0": 0.005, "r²SCAN": 0.007, "PBEsol": 0.008}, "spin_in_its_sphere_in_HSE06": {"d": 0.002, "f": 0.002}, "isotropic_a_MHz": {"HSE06": 24.5, "DD-PBE0": 24.7, "r²SCAN": 22.6, "PBEsol": 25.9}, "axial_b_MHz": {"HSE06": -0.38, "DD-PBE0": -0.38, "r²SCAN": -0.39, "PBEsol": -0.36}, "principal_values_in_HSE06_MHz": [25.1, 24.7, 23.8], "axis_of_b_in_HSE06": "0.33 0.06 0.94"}, {"nucleus": "¹³⁹La", "count": 1, "place_Å": "-3.25 -1.78 -3.08", "from_the_nearest_atom_with_the_most_spin_Å": 3.85, "neighbours": "7 O at 2.34 to 2.80 Å", "spin_on_each_atom": {"HSE06": 0.005, "DD-PBE0": 0.005, "r²SCAN": 0.007, "PBEsol": 0.009}, "spin_in_its_sphere_in_HSE06": {"d": 0.003, "f": 0.002}, "isotropic_a_MHz": {"HSE06": 23.9, "DD-PBE0": 24.2, "r²SCAN": 22.0, "PBEsol": 25.7}, "axial_b_MHz": {"HSE06": -0.37, "DD-PBE0": -0.37, "r²SCAN": -0.38, "PBEsol": -0.34}, "principal_values_in_HSE06_MHz": [24.4, 24.2, 23.2], "axis_of_b_in_HSE06": "-0.37 0.10 0.92"}, {"nucleus": "¹⁷O", "count": 1, "place_Å": "2.73 -2.89 -2.44", "from_the_nearest_atom_with_the_most_spin_Å": 4.6, "neighbours": "4 La at 2.32 to 2.43 Å", "spin_on_each_atom": {"HSE06": 0.08, "DD-PBE0": 0.08, "r²SCAN": 0.075, "PBEsol": 0.068}, "spin_in_its_sphere_in_HSE06": {"p": 0.016}, "isotropic_a_MHz": {"HSE06": -2.55, "DD-PBE0": -2.4, "r²SCAN": -4.6, "PBEsol": -0.26}, "core's_part_of_a_in_HSE06_MHz": 2.99, "axial_b_MHz": {"HSE06": -4.23, "DD-PBE0": -4.24, "r²SCAN": -4.21, "PBEsol": -3.24}, "principal_values_in_HSE06_MHz": [-11.0, 1.83, 1.55], "axis_of_b_in_HSE06": "0.79 0.49 -0.36", "quadrupole_coupling_eQVzz/h_MHz": {"HSE06": 0.98, "DD-PBE0": 0.98, "r²SCAN": 0.92, "PBEsol": 0.84}, "η_in_HSE06": 0.89}], "agreement_between_methods": {"about": "Each is against HSE06. The overlap is 1 − Σ|s − s′|/Σ(|s| + |s′|) over all atoms, and is 1 where their spins are the same. The counts and the mean are over the shells above that have a principal value of 5 MHz or more in HSE06, and the mean is of the changes' sizes, in the principal value whose axis lies nearest to that of HSE06's largest. DD-PBE0 has nearly HSE06's share of exact exchange in this host, so their agreement is little test.", "DD-PBE0": {"overlap_of_the_atoms'_spins": 1.0, "shells_with_the_same_sign_of_a": "7 of 7", "same_strongest_shell": true, "mean_change_in_the_largest_principal_value_percent": 1}, "r²SCAN": {"overlap_of_the_atoms'_spins": 0.97, "shells_with_the_same_sign_of_a": "7 of 7", "same_strongest_shell": false, "mean_change_in_the_largest_principal_value_percent": 9}, "PBEsol": {"overlap_of_the_atoms'_spins": 0.92, "shells_with_the_same_sign_of_a": "7 of 7", "same_strongest_shell": true, "mean_change_in_the_largest_principal_value_percent": 8}}, "host_crystal": {"space_group": "P-3m1", "primitive_cell_Å": ["3.9352 0.0000 0.0000", "-1.9676 3.4080 0.0000", "0.0000 0.0000 6.1270"], "supercell_matrix": [[2, 4, 0], [2, -2, 0], [-1, -2, -2]], "nearest_image_Å": 13.6}, "run_times": ["a rough start in PBEsol or PBEsol+U, an HSE06 relaxation, and the couplings in HSE06 and then in the three other methods, in VASP (121 atoms): 9,549 s on 16 vCPUs (AMD EPYC)."]}